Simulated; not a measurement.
{"formula": "SrIn2Ga", "space_group": "Amm2", "property": "relaxed structure and formation energy", "method": {"name": "r²SCAN", "program": "dft", "known_error": "On alloys and other crystals with few anions or none in our tests, it missed measured formation enthalpies by 0.05 eV per atom and volumes by 1.5% on average. Its competing phases and elements may have used any of our builds. Put on one zero, their energies agreed within 0.13 meV per atom in nine of ten, but about one magnetic run in fifty ended in another state."}, "notes": ["A learned potential took the relaxation's first steps, and DFT finished it. No distortion of lower symmetry was looked for, except any that an order of spins or orbitals brings, so the crystal may be unstable against one.", "The hull is built from a list of measured and predicted phases of these elements, in the same method. Most of those were relaxed by a learned potential and then loosely by DFT, which in a few left the potential's cell as it was.", "The states at the Fermi level are averaged over about 0.1 eV.", "A label such as Sr1 counts that element's sites, in the structure's order.", "The formation energy is relative to fcc Sr (ferromagnetic in r²SCAN, unlike the real metal; the moments lower that metal by about 8 meV per Sr atom), tetragonal In and α-Ga.", "Our list of phases has no other structure of this formula, so none was compared."], "caution": "Some of these results are doubtful; see the notes after them.", "structure": {"cell": {"a": 7.397, "b": 4.841, "c": 11.905}, "sites": [["Sr", "2a", 0, 0, 0], ["Sr", "2b", 0.5, 0, 0.1767], ["In", "2a", 0, 0, 0.2869], ["In", "2b", 0.5, 0, 0.8797], ["In", "4c", 0.2983, 0, 0.4754], ["Ga", "4c", 0.1899, 0, 0.7063]], "relaxed_in": "r²SCAN", "before_relaxation": {"source": "a calculated one from the Alexandria database", "space_group": "Amm2", "cell": {"a": 7.407, "b": 4.998, "c": 11.855}, "sites": [["Sr", "2a", 0, 0, 0], ["Sr", "2b", 0.5, 0, 0.1848], ["In", "2a", 0, 0, 0.2878], ["In", "2b", 0.5, 0, 0.8887], ["In", "4c", 0.295, 0, 0.4812], ["Ga", "4c", 0.1919, 0, 0.7159]]}}, "values": {"formation_energy_eV_per_atom": -0.408, "energy_above_hull_meV_per_atom": 102, "cohesive_energy_eV_per_atom": 2.77, "band_gap_eV": 0.0, "states_at_fermi_level_per_eV_per_atom": 0.33, "unenhanced_sommerfeld_coefficient_mJ_per_K2_per_mol_of_atoms": 0.77, "density_g_per_cm3": 6.03, "volume_Å3_per_atom": 26.64, "magnetic_order": "none", "dimensions_of_bonding": 3, "is_polar": true, "nearest_neighbours_Å": {"Ga–Ga": 2.81, "In–Ga": 2.86, "In–In": 2.98, "Sr–In": 3.29, "Sr–Ga": 3.35}, "neighbours": {"Sr1": "7 In (4 at 3.29, 1 at 3.42 and 2 at 3.51 Å) and 6 Ga (4 at 3.72 and 2 at 3.77 Å)", "Sr2": "4 Ga at 3.35 Å and 11 In at 3.42 to 3.92 Å", "In1": "4 Ga at 2.96 Å, 2 In at 3.15 Å and 5 Sr (1 at 3.42, 2 at 3.51 and 2 at 3.92 Å)", "In2": "4 In at 3.06 Å, 2 Ga at 3.09 Å and 3 Sr (2 at 3.42 and 1 at 3.54 Å)", "In3": "1 Ga at 2.86 Å, 4 In (1 at 2.98, 2 at 3.06 and 1 at 3.15 Å) and 5 Sr (2 at 3.29, 2 at 3.72 and 1 at 3.86 Å)", "Ga": "1 Ga at 2.81 Å, 4 In (1 at 2.86, 2 at 2.96 and 1 at 3.09 Å) and 5 Sr (2 at 3.35, 2 at 3.72 and 1 at 3.77 Å)"}, "lowest_mixture_of_other_formulas": [{"formula": "SrIn2", "space_group": "P6_3/mmc", "share_of_atoms": 0.375, "formation_energy_eV_per_atom": -0.621, "structure_is_from": "the Materials Project"}, {"formula": "SrGa4", "space_group": "I4/mmm", "share_of_atoms": 0.312, "formation_energy_eV_per_atom": -0.479, "structure_is_from": "the Materials Project"}, {"formula": "SrIn4", "space_group": "I4/mmm", "share_of_atoms": 0.312, "formation_energy_eV_per_atom": -0.407, "structure_is_from": "the Materials Project"}], "energy_above_that_mixture_meV_per_atom": 102}, "notes_on_the_results": {"notes": ["In a separate calculation of its elastic constants at 0 K, a strain lowered the structure's energy, so it came out mechanically unstable. These values are for it undistorted.", "No moments survive from a start with parallel spins."]}, "run_times": {"relaxation_and_ground_state": ["The learned potential PET-MAD, first guess at the structure, which DFT may not use (8 atoms): 12 s on 4 vCPUs (Intel Xeon).", "r²SCAN single point, 4 runs (8 atoms): from 9 s (160 k-points, light settings) to 24 s (480 k-points) on 4 vCPUs (AMD EPYC), summing to 71 s.", "r²SCAN relaxation, 2 runs (8 atoms): 15 s (192 k-points, 9 steps) and 23 s (480 k-points, 7 steps) on 16 vCPUs (AMD EPYC).", "r²SCAN single point with band energies (8 atoms, 240 k-points, bands at 172 k-points): 13 s on 16 vCPUs (AMD EPYC).", "Together these used 19 vCPU-minutes."]}}